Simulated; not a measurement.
{"formula": "BaPdPtGa3", "space_group": "Cmcm", "property": "Bader charges", "method": {"name": "r²SCAN, with Bader's analysis of the density", "program": "our DFT code", "known_error": "In our tests on over 100 crystals, our DFT code's and VASP's mean charges of an element differed by 0.01 e in the median, and by about 0.3 e at most, in perchlorates, where our DFT code's match a calculation with all the electrons."}, "notes": ["Sites are numbered by element in the order of the structure's list, and are given only where an element's atoms differ by 0.05 e or more.", "A Bader charge is not an oxidation state: in a salt it's usually smaller, and in an alloy it also counts how the atoms share the space.", "Our own script averages the atoms' charges, and gives any maximum of the density on a bond between two like atoms of a non-metal or metalloid to those atoms.", "Electrons between the atoms, as in an electride, count as an atom's unless the density has a maximum there.", "The values leave out spin–orbit coupling."], "values": {"mean_charges_e": {"Ba": 1.29, "Pd": -0.78, "Pt": -1.43, "Ga": 0.31}, "charges_of_unlike_sites_e": {"Ga1": 0.05, "Ga2": 0.44}, "mean_basin_volumes_Å3": {"Ba": 28.5, "Pd": 22.8, "Pt": 28.9, "Ga": 19.3}}, "structure": {"cell": {"a": 6.494, "b": 12.275, "c": 6.921}, "sites": [["Ba", "4c", 0, 0.2451, 0.25], ["Pd", "4c", 0, 0.9696, 0.25], ["Pt", "4c", 0, 0.5908, 0.25], ["Ga", "4c", 0, 0.78, 0.25], ["Ga", "8e", 0.2797, 0, 0]], "relaxed_in": "r²SCAN", "starting_structure": "a calculated one from the Alexandria database"}, "ground_state": {"method": "r²SCAN", "program": "our DFT code", "energy_above_hull_meV_per_atom": 100, "magnetic_order": "none"}, "run_times": {"this_property": ["Our DFT code, r²SCAN single point with Bader charges (12 atoms, 320 k-points): 18 s on 16 vCPUs (Intel Xeon)."]}}